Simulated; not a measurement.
{"what": "The least recoil energy that knocks Hf off a surface, as in sputtering and in the ion step of plasma atomic layer etching", "surface": "amorphous HfO₂ with 6.7 OH per nm²", "kick": "It's given to the Hf atom, along the outward normal.", "series": "Other records change the material, its ending, the modifier, its coverage, the kicked atoms or the angle.", "method": "Born–Oppenheimer molecular dynamics in plane-wave PAW DFT, with r²SCAN in VASP, a cutoff of 400 eV and no dipole correction. It has Γ alone, Gaussian smearing of 0.08 eV, whose free energy it follows, and the PAW files H, Hf_pv and O.", "search": "The kicked atoms are given one common velocity, and the rest start still, at 0 K. Velocity Verlet moves them on VASP's forces, with no thermostat and a time step that keeps each move under about 0.1 Å. As bonds stretch, the electrons are solved again from spin-polarised starts, and a lower state is taken. A trial near the threshold then goes back to about where that state became the lower. The energy that it still gains is added to the outward motion of the kicked atoms and their ligands. A trial ends once the leading atom has turned back, or has come clear, with whatever it carries, by 2.5 Å more than the covalent radii's sum and at least 4 Å, or by 0.8 Å less once it's over the whole slab and pulled by under 0.2 eV/Å. One that does neither in 1.6 ps or 700 steps, or that nears the slab's next image, counts as not leaving. One that is clear counts as leaving if it has energy to spare. That is its kinetic energy along the normal, less the binding that remains and the numerical drift of the total energy, of which a hot molecule, or one with atoms that weren't kicked, is charged only its rise's share. The binding comes from the slab and the fragment calculated apart, each neutral and as it stands. Kicks are tried until one that takes it off and one that doesn't lie within 6%. That assumes that a stronger kick never does less, which can fail where the atom runs into others or can take them with it. Where that seemed likely, a weaker kick was tried too.", "limits": "This is one site and one direction, and counts only the first flight. What leaves is taken to be neutral, and the electrons stay in their lowest state that was found. Their total spin is free to change, which a real flight may be too quick for, and would then cost more. There are no vibrations, which would spread the threshold, and no spin–orbit coupling, which would lower it for a heavy open-shell atom. It isn't the ion energy at which sputtering begins, since an ion passes on only part of its energy, and that has to be turned outwards.", "check_against_measurements": "Three thresholds in r²SCAN were checked against electron-beam damage. A threshold's largest part is the energy to free an atom, which was checked by 24 elements' cohesive energies, without zero-point or spin–orbit terms. In r²SCAN those are a mean of 0.36 eV (6%) off, and the differences between elements 0.51 eV (25%), of which 94% have the right sign. The three thresholds meet the marks that were set beforehand, and those differences miss theirs, of 20%. Neither check has a surface of this sort, so it's unchecked.", "slab": "Hf₂₈H₁₄O₆₃, over 119 Å². The slab was cut from a glass that the learned potential PET-MAD-S 1.6 quenched from the melt, and that r²SCAN+rVV10 relaxed to zero stress. Its lower part is held, and carries three split water molecules. That potential placed the water, and annealed the slab, and r²SCAN+rVV10 then chose among several forms. This is one patch of 1.2 nm² of one glass, whose sites differ from each other and from other patches'. Its lattice is r²SCAN+rVV10's, from our DFT code. Its free atoms were relaxed in r²SCAN in VASP, to a largest force of 0.03 eV/Å.", "threshold_in_r²SCAN": {"eV": 26.6, "between_eV": [26.11, 27.55], "found": "where the spare energy vanishes, by interpolation", "the_Hf_leaves_just_above_it_as": "HfO₃"}, "the_kicked_atoms": {"about": "In r²SCAN, before the kick. Bonds are judged by distance, up to 1.25 times the covalent radii's sum, but none is counted between a compound's cations, and only one for an H on a non-metal. Bader's charges scatter by about 0.1 e between like atoms.", "kicked_mass_Da": 178.5, "depth_of_the_Hf_under_the_highest_atom_Å": 4.27, "bonds_to_the_rest_Å": {"Hf–O": [2.08, 2.09, 2.13, 2.15, 2.18, 2.22, 2.3]}, "in_the_way": "Going straight, a kicked Hf would pass 1.88 Å from O 82. They're 2.18 Å apart at rest, and their covalent radii sum to 2.41. That atom is carried off too.", "Bader_charges_e": {"the_kicked_Hf": 2.63, "mean_of_the_atoms_that_hold_it": {"O": -1.32}}, "the_slab's_gap_on_these_k_points_eV": 4.29}, "frozen_removal_energy": {"about": "The energy to take the kicked atoms far away with every atom frozen, theirs and the slab's, as single points on the r²SCAN structure. The slab and the free atoms are each neutral, and each the lowest that a few starting spins led to. The other methods start from r²SCAN's electronic states, and only rVV10 has long-range dispersion. Nothing relaxes, so it's more than a desorption energy.", "eV": {"r²SCAN": 24.61, "r²SCAN+rVV10": 24.96, "PBEsol": 24.66, "RPBE": 22.12, "HSE06": 24.68}, "the_methods": "agree that it costs energy", "spread_eV": 2.84, "spread_%_of_r²SCAN's": 11.5, "moments_in_r²SCAN_μB": {"free Hf": 2, "the slab that is left": 4.0}}, "trials_in_r²SCAN": [{"kick_eV": 23.7, "outcome": "the Hf turned back", "after_fs": 496, "steps_calculated": 345, "highest_rise_Å": 5.8, "gained_by_changes_of_spin_state_eV": 0.02, "drift_of_the_total_energy_%_of_the_kick": 4.9}, {"kick_eV": 26.11, "outcome": "HfO₃ comes clear, but would fall back", "after_fs": 304, "steps_calculated": 217, "highest_rise_Å": 7.08, "kinetic_energy_along_the_normal_eV": 1.75, "binding_that_remains_eV": 2.17, "spare_eV": -0.67, "gained_by_changes_of_spin_state_eV": 0.02, "drift_of_the_total_energy_%_of_the_kick": 2.6}, {"kick_eV": 27.55, "outcome": "HfO₃ leaves", "after_fs": 276, "steps_calculated": 184, "highest_rise_Å": 7.45, "kinetic_energy_along_the_normal_eV": 3.45, "binding_that_remains_eV": 1.92, "spare_eV": 1.27, "gained_by_changes_of_spin_state_eV": 0.02, "drift_of_the_total_energy_%_of_the_kick": 2.1}, {"kick_eV": 34.76, "outcome": "HfO₃ leaves", "after_fs": 178, "steps_calculated": 125, "highest_rise_Å": 6.76, "kinetic_energy_along_the_normal_eV": 10.73, "binding_that_remains_eV": 1.61, "spare_eV": 8.87, "gained_by_changes_of_spin_state_eV": 0.03, "drift_of_the_total_energy_%_of_the_kick": 1.1}], "the_slowest_flight_that_left": {"about": "In r²SCAN, after the kick of 27.55 eV. The rise, the kinetic energy and the pull are along the normal, for the centre of mass of the kicked atoms with any ligands that hung on them, less any that have broken away. Their moment is that within the PAW spheres, which hold only part of it.", "columns": ["fs", "rise_Å", "kinetic_energy_eV", "the_cell's_potential_energy_eV", "pull_back_eV_per_Å", "moment_μB"], "rows": [[10.3, 0.55, 25.59, 1.86, 5.65, 0.0], [19.3, 1.02, 23.03, 3.69, 5.15, 0.0], [29.8, 1.53, 20.56, 5.16, 4.73, 0.0], [40.3, 2.01, 18.27, 6.57, 4.85, 0.0], [52.3, 2.52, 15.83, 8.61, 4.51, 0.0], [65.8, 3.06, 13.24, 11.06, 5.85, 0.0], [79.3, 3.53, 9.62, 13.69, 9.28, 0.0], [97.3, 4.03, 5.08, 15.35, 6.94, 0.0], [119.8, 4.51, 3.81, 17.45, 1.14, 0.0], [145.3, 5.0, 3.29, 19.1, 0.2, 0.05], [172.3, 5.52, 3.69, 20.22, -1.83, 0.04], [196.3, 6.01, 3.78, 20.42, 0.38, 0.06], [221.8, 6.53, 3.83, 20.86, 0.97, 0.08], [248.8, 7.02, 2.38, 20.64, 2.3, 0.1]], "hardest_pull_eV_per_Å": 9.76, "at_a_rise_of_Å": 3.72, "as_HfO₃_comes_clear": {"angle_from_the_normal_deg": 10, "kinetic_energy_of_its_sideways_motion_eV": 0.12, "kinetic_energy_of_its_rotation_and_vibration_eV": 0.95, "kinetic_energy_of_the_slab_eV": 2.84, "largest_move_of_an_atom_of_the_slab_Å": 1.87}}, "least_energy_of_a_particle_that_could_give_the_kick": {"about": "By the kinematics of one elastic head-on collision, from the r²SCAN threshold. They hold only for one direct hit from behind the atom, as by an electron that has crossed a thin foil, and aren't thresholds for a plasma's ions.", "an_ion_eV": {"He": 310.0, "Ne": 72.9, "Ar": 44.5, "Kr": 30.6, "Xe": 27.2}, "an_electron_keV": 1060.0}, "tests_of_the_method": {"The frozen removal energy in r²SCAN on a shifted 2×2 mesh": {"eV": 24.62, "difference_eV": 0.01, "difference_%": 0.0}}, "structure": {"about": "In Å, with atoms counted from 0.", "cell": [[11.045, 0.0, 0.0], [-0.301, 10.819, 0.0], [0.0, 0.0, 27.0]], "symbols": ["O", "O", "O", "Hf", "Hf", "O", "O", "O", "Hf", "O", "Hf", "Hf", "O", "O", "O", "O", "O", "Hf", "O", "Hf", "Hf", "O", "O", "Hf", "O", "O", "O", "O", "O", "Hf", "O", "O", "Hf", "O", "Hf", "Hf", "O", "Hf", "O", "O", "O", "O", "O", "O", "O", "O", "Hf", "Hf", "Hf", "O", "O", "Hf", "O", "O", "Hf", "O", "O", "O", "O", "Hf", "O", "Hf", "O", "Hf", "O", "O", "O", "O", "Hf", "O", "Hf", "O", "Hf", "Hf", "O", "O", "O", "O", "Hf", "O", "O", "O", "O", "Hf", "O", "H", "H", "O", "H", "H", "O", "H", "H", "O", "H", "H", "O", "H", "H", "O", "H", "H", "O", "H", "H"], "positions": [[4.261, 1.958, 4.916], [9.528, 8.735, 4.066], [10.165, 4.413, 4.75], [1.026, 4.792, 4.981], [-0.088, 9.996, 4.558], [4.146, 7.474, 2.655], [6.901, 8.256, 4.61], [1.971, 3.436, 3.627], [3.057, 7.979, 4.209], [5.046, 4.194, 6.951], [2.333, 1.742, 4.914], [5.618, 2.347, 6.356], [9.872, 0.572, 5.287], [7.57, 2.533, 5.751], [1.544, 9.102, 3.87], [0.983, 5.385, 6.872], [2.018, 6.307, 4.3], [8.725, 8.243, 5.782], [9.403, 6.454, 6.39], [8.717, 4.309, 6.109], [5.617, 9.168, 6.042], [10.53, 9.066, 6.431], [4.179, 6.117, 8.322], [4.028, 4.005, 8.752], [4.279, 2.08, 8.061], [5.564, 0.263, 6.567], [1.72, 0.124, 5.932], [3.958, 7.954, 6.117], [6.887, 7.56, 6.973], [8.797, 1.012, 6.78], [7.66, 9.826, 6.836], [9.74, 2.813, 7.216], [-0.152, 6.857, 7.828], [7.726, 4.499, 7.956], [0.732, 10.249, 7.7], [0.517, 3.438, 7.92], [1.548, 3.061, 6.13], [6.206, 5.764, 7.69], [1.466, 8.172, 7.661], [9.408, 8.091, 8.781], [9.954, 0.171, 8.254], [10.307, 5.039, 8.591], [6.846, 1.814, 8.203], [5.77, 4.236, 9.596], [5.192, 9.052, 8.168], [2.795, 10.173, 8.544], [5.153, 0.299, 8.627], [3.387, 7.977, 8.179], [7.381, 8.693, 8.742], [0.966, 1.477, 8.329], [3.898, 2.865, 11.307], [7.477, 3.124, 9.606], [-0.066, 3.154, 10.221], [0.39, 6.869, 9.908], [4.187, 4.673, 12.787], [6.747, 6.88, 9.457], [0.449, 9.91, 9.72], [4.417, 0.178, 10.513], [6.678, 10.451, 9.485], [10.787, 1.066, 9.98], [8.286, 4.692, 10.79], [10.226, 5.152, 10.57], [8.856, 1.723, 10.241], [2.246, 10.091, 10.745], [2.098, 3.849, 9.15], [6.565, 1.866, 11.082], [7.947, 8.76, 10.816], [3.008, 8.112, 10.232], [10.157, 8.594, 10.735], [5.874, 5.315, 11.825], [7.424, 6.687, 11.365], [5.036, 2.801, 13.597], [7.913, 0.132, 11.122], [4.931, 1.331, 12.071], [1.57, 1.229, 11.053], [9.622, 10.518, 11.365], [6.248, 10.711, 12.688], [0.747, 5.051, 11.799], [1.865, 3.332, 11.153], [9.459, 6.837, 11.59], [3.193, 5.2, 11.007], [3.119, 10.683, 12.685], [0.988, 8.615, 11.84], [1.926, 6.802, 11.365], [6.962, 5.309, 5.578], [6.879, 6.044, 4.958], [6.892, 8.544, 3.691], [1.034, 0.885, 3.479], [0.503, 1.544, 3.021], [2.618, 3.776, 3.006], [4.565, 9.685, 4.312], [4.377, 10.627, 4.22], [3.936, 6.808, 2.0], [2.951, 6.45, 13.151], [3.157, 6.906, 13.975], [2.525, 10.725, 13.445], [2.353, 3.603, 13.231], [1.68, 4.172, 13.633], [5.418, 2.799, 14.479], [6.665, 7.632, 12.945], [6.067, 7.137, 13.53], [5.792, 4.867, 10.906], [4.914, 5.529, 14.464], [5.641, 5.211, 15.007], [6.16, 9.786, 12.997]], "held_atoms": [0, 1, 2, 3, 4, 5, 6, 7, 8, 9, 10, 11, 12, 13, 14, 15, 16, 17, 18, 19, 20, 21, 24, 25, 26, 27, 28, 29, 30, 31, 32, 33, 34, 35, 36, 37, 38, 42, 44, 47, 84, 85, 86, 87, 88, 89, 90, 91, 92], "kicked_atoms": [68], "direction_of_the_kick": [0, 0, 1], "moves_of_over_0.2_Å_by_the_end_of_the_trial_at_27.55_eV": {"O 39": [-0.21, -0.14, -0.51], "O 40": [-0.16, 0.1, 0.24], "O 43": [0.03, 0.42, 0.07], "Hf 46": [0.27, 0.0, 0.03], "O 50": [0.06, -0.02, -0.51], "Hf 51": [-0.26, 0.17, -0.03], "O 53": [-0.17, -0.18, 0.13], "Hf 54": [0.04, 0.4, 0.44], "O 55": [0.0, 0.23, 0.29], "O 56": [0.14, 0.2, 0.13], "O 57": [0.27, 0.09, 0.02], "O 58": [0.11, -0.14, 0.35], "Hf 59": [0.03, -0.11, 0.18], "O 60": [0.24, 0.9, 0.92], "O 62": [0.6, -0.85, 1.32], "Hf 63": [0.19, 0.29, -0.14], "O 65": [0.2, 0.08, -0.07], "O 66": [0.43, 0.04, 0.67], "O 67": [-0.36, 0.12, 0.11], "Hf 68": [-0.48, -0.32, 7.45], "O 69": [-0.15, 0.31, 0.28], "Hf 70": [-0.21, 0.48, 0.26], "O 71": [0.16, 0.38, -0.11], "Hf 72": [-0.05, -0.34, 0.55], "Hf 73": [0.15, 0.29, -0.01], "O 75": [-0.09, -0.88, 8.24], "O 76": [0.1, 0.64, 0.45], "O 77": [-0.08, -0.23, 0.1], "O 79": [-1.4, 1.72, 5.78], "O 81": [0.25, 0.33, 0.03], "O 82": [-1.24, 0.14, 4.85], "Hf 83": [-0.02, -0.2, -0.07], "O 93": [-0.25, 0.14, 0.06], "H 94": [-0.67, 0.18, 0.04], "H 95": [0.26, 0.57, -0.01], "O 96": [0.31, -0.04, -0.05], "H 97": [0.2, -0.42, 0.1], "H 98": [0.57, 0.4, -0.43], "O 99": [-0.78, 0.8, -0.47], "H 100": [-1.09, 1.34, -0.72], "H 101": [-0.14, 0.36, 0.27], "O 102": [-0.05, 0.26, 0.39], "H 103": [-0.43, 1.24, 0.45], "H 104": [0.12, 1.09, 0.99]}}, "run_times": ["r²SCAN relaxation in VASP (105 atoms): 706 s on 32 vCPUs (Intel Xeon).", "single point in VASP (r²SCAN), 7 runs (101 to 105 atoms): 151 to 967 s each on 32 vCPUs (AMD EPYC, Intel Xeon).", "single points of a free atom or molecule in VASP, in several spin states (r²SCAN), 4 runs (1 to 4 atoms): 337 to 712 s each on 16 vCPUs (AMD EPYC, Intel Xeon).", "a leg of a r²SCAN trajectory in VASP, 19 runs (105 atoms): 1,607 to 5,592 s each on 32 vCPUs (AMD EPYC, Intel Xeon).", "single points in VASP (r²SCAN, r²SCAN+rVV10, PBEsol, RPBE), 2 runs (104 to 105 atoms): 197 to 581 s each on 32 vCPUs (AMD EPYC).", "single points of a free atom or molecule in VASP, in several spin states (r²SCAN, r²SCAN+rVV10, PBEsol, RPBE) (1 atoms): 642 s on 16 vCPUs (AMD EPYC).", "r²SCAN single point in VASP, with Bader's charges by critic2 (105 atoms): 172 s on 32 vCPUs (AMD EPYC).", "single points in VASP (r²SCAN, HSE06), 2 runs (104 to 105 atoms): 701 to 2,446 s each on 32 vCPUs (AMD EPYC).", "single points of a free atom or molecule in VASP, in several spin states (r²SCAN, HSE06) (1 atoms): 798 s on 16 vCPUs (Intel Xeon)."]}